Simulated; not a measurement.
{"formula": "LaCuOS", "space_group": "P4/nmm", "property": "Seebeck coefficient against doping and temperature", "of": {"carriers": "electrons"}, "method": {"name": "Boltzmann equation at a constant relaxation time, on r²SCAN's bands with spin–orbit coupling", "program": "The DFT code and BoltzTraP2 26.3.1", "known_error": "In our only tests with gaps over 1 eV in r²SCAN, on three oxides and TiCoSb, whose gaps reach 2.2 eV, it fell short of all 14 measured coefficients, typically by a third. Our checks add no k-points between the lines that a note describes, so a value can occasionally be off by several times what they show, above all where many bands cross near an edge, as in a supercell."}, "notes": ["Each mass is that of one parabolic band with as many electrons and the same conductivity or Seebeck coefficient.", "While one sign of carrier conducts, the coefficient depends on how the relaxation time changes with energy, and not on its length. The second set of values has scattering in proportion to the density of states, which in doped crystals missed measurements by more, nearly always falling short, and sometimes had the wrong sign.", "Doping only moves the Fermi level in the static crystal's bands, which is crude at 10²¹ per cm³. Phonon drag and polarons are left out, and whether the crystal can be so doped or so heated isn't calculated.", "The remaining notes are on the crystal's structure and ground state.", "r²SCAN puts Cu's and Ag's filled d levels too high, so such a compound's gap is typically 0.6 to 1.1 eV too narrow, and can close."], "caution": "Some of these results are doubtful; see the notes after them.", "values": {"net_doping_per_cm3": [1e+18, 1e+19, 1e+20, 1e+21], "seebeck_coefficient_microvolt_per_K": {"300 K": [-478, -283, -112, -21], "600 K": [-561, -363, -173, -52], "900 K": [-608, -411, -217, -89]}, "seebeck_coefficient_with_scattering_by_density_of_states_microvolt_per_K": {"300 K": [-430, -237, -84, 4], "600 K": [-521, -325, -143, 4], "900 K": [-568, -370, -179, -9]}, "seebeck_coefficient_by_axis_microvolt_per_K": {"a": {"300 K": [-480, -285, -113, -21], "600 K": [-562, -365, -174, -51], "900 K": [-610, -412, -218, -87]}, "c": {"300 K": [-454, -258, -75, -51], "600 K": [-522, -325, -135, -102], "900 K": [-578, -381, -194, -147]}}, "conductivity_over_relaxation_time_1e18_per_ohm_m_s": {"300 K": [0.044, 0.43, 4.2, 28], "600 K": [0.041, 0.41, 3.9, 28], "900 K": [0.038, 0.38, 3.6, 26]}, "conductivity_over_relaxation_time_by_axis_1e18_per_ohm_m_s": {"a": {"300 K": [0.062, 0.62, 6.0, 41], "600 K": [0.059, 0.59, 5.7, 41], "900 K": [0.055, 0.54, 5.3, 38]}, "c": {"300 K": [0.007, 0.068, 0.52, 1.9], "600 K": [0.005, 0.049, 0.41, 2.2], "900 K": [0.0039, 0.039, 0.34, 2.4]}}, "undoped_seebeck_coefficient_microvolt_per_K": {"900 K": -466}, "undoped_seebeck_coefficient_with_scattering_by_density_of_states_microvolt_per_K": {"900 K": -986}, "undoped_seebeck_coefficient_by_axis_microvolt_per_K": {"a": {"900 K": -472}, "c": {"900 K": -308}}, "undoped_conductivity_over_relaxation_time_1e18_per_ohm_m_s": {"900 K": 5.5e-05}, "undoped_conductivity_over_relaxation_time_by_axis_1e18_per_ohm_m_s": {"a": {"900 K": 8e-05}, "c": {"900 K": 6.3e-06}}, "undoped_carriers_of_each_sign_per_cm3": {"900 K": 1000000000000000.0}, "fermi_level_above_the_conduction_band_bottom_eV": {"300 K": [-0.08, -0.02, 0.08, 0.41], "600 K": [-0.21, -0.09, 0.05, 0.39], "900 K": [-0.37, -0.19, 0.01, 0.35]}, "conductivity_mass_in_electron_masses": {"300 K": [0.65, 0.65, 0.68, 1.0], "600 K": [0.69, 0.69, 0.72, 1.0], "900 K": [0.75, 0.75, 0.78, 1.1]}, "seebeck_mass_in_electron_masses": {"300 K": [0.89, 0.89, 0.88, 0.71], "600 K": [0.84, 0.84, 0.81, 0.88], "900 K": [0.81, 0.81, 0.8, 1.1]}, "highest_power_factor_over_relaxation_time_1e10_W_per_m_K2_s": {"300 K": 5.4, "600 K": 12, "900 K": 21}, "doping_at_that_power_factor_per_cm3": {"300 K": 6e+19, "600 K": 1e+20, "900 K": 1e+21}, "seebeck_coefficient_at_that_power_factor_microvolt_per_K": {"300 K": -142, "600 K": -161, "900 K": -89}, "with_a_coefficient_of_at_least_100_microvolt_per_K": {"highest_power_factor_over_relaxation_time_1e10_W_per_m_K2_s": {"900 K": 19}, "doping_at_that_power_factor_per_cm3": {"900 K": 2e+20}, "seebeck_coefficient_at_that_power_factor_microvolt_per_K": {"900 K": -158}}, "gap_of_these_bands_eV": 1.93}, "structure": {"origin_choice": 2, "cell": {"a": 3.98, "c": 8.536}, "sites": [["La", "2c", 0.25, 0.25, 0.3515], ["Cu", "2a", 0.75, 0.25, 0], ["O", "2b", 0.75, 0.25, 0.5], ["S", "2c", 0.25, 0.25, 0.8419]], "relaxed_in": "r²SCAN", "starting_structure": "a measured one from the Crystallography Open Database"}, "ground_state": {"method": "r²SCAN", "program": "dft", "energy_above_hull_meV_per_atom": 0, "magnetic_order": "none"}, "notes_on_the_results": {"notes": ["The bands have a gap of 1.93 eV, against a gap of 1.93 eV without spin–orbit coupling. r²SCAN puts empty f bands too low and filled ones too high, so these results would be unreliable if the narrow f bands of La lay near a band edge, which this calculation doesn't tell.", "Within 0.3 eV of their bottom, the conduction bands have minima at Γ (one valley).", "The sums count the calculated bands' states within 1.2 eV of the band edges, with BoltzTraP2's limit on the Fermi function's argument (fd._FD_XMAX) set to 60. For the second set, our script finds the mean squared velocity at each energy in bins of 0.005 meV, on up to eight randomly shifted k-meshes.", "BoltzTraP2 interpolated the bands from 263 k-points that symmetry leaves distinct, and misses further points near the edges by about 1 meV. The crystal's lattice planes lie up to 8.5 Å apart, so each k-point near a band edge was put on a line of 12 across the zone, at right angles to those planes. As a check, the sums were repeated with lines of half as many, and with a Fourier series that is smoother from one line to the next, each time with other random shifts. That changes the given tables of Seebeck coefficients and conductivities by 1% or less, with a coefficient's size taken as at least 86 μV/K and at most 500.", "The undoped values hang on the gap, and the coefficient above all on the assumption that electrons and holes have the same relaxation time. At 900 K they hold only for a perfect crystal, since a real one's defects can outnumber so few carriers. At 300 and 600 K so few carriers cross the gap that they aren't given.", "The values without an axis are for grains of all orientations side by side. It can conduct under 5% as well along c as it does at best, so the coefficient there is of little use.", "The highest power factor is sought among the dopings of 10¹⁷ to 10²¹ per cm³ that give the coefficient the carriers' own sign, and leave the Fermi level within 0.5 eV of the gap. At 900 K it is still rising at one of those limits. At 900 K its coefficient is under 100 μV/K in size, so the carriers' own conduction of heat would leave a poor thermoelectric."]}, "run_times": {"this_property": ["r²SCAN+SOC single point with band energies, 3 runs (8 atoms, 64 k-points): from 10 s (bands at 53 k-points) to 12 s (bands at 42 k-points) on 16 vCPUs (AMD EPYC), summing to 33 s.", "r²SCAN+SOC single point with band energies (8 atoms, 64 k-points, bands at 154 k-points): 2.6 min on 4 vCPUs (Intel Xeon).", "BoltzTraP2, band interpolation and Boltzmann transport, 3 runs (8 atoms, 8 bands): from 21 s (183 irreducible k-points) to 27 s (263 irreducible k-points) on 4 vCPUs (Intel Xeon), summing to 69 s.", "BoltzTraP2, band interpolation and search for valleys (8 atoms, 8 bands, 115 irreducible k-points): 2 s on 4 vCPUs (Intel Xeon).", "Together these used 24 vCPU-minutes."]}}